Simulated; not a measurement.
{"formula": "Ga3BN4", "space_group": "Cm", "property": "electronic permittivity and Born charges", "method": {"name": "HSE06 perturbation theory, with the ions held, on the structure from r²SCAN", "program": "dft", "known_error": "In our tests of HSE06 on 19 crystals without moments, the electronic permittivity was typically 2% from the measured one, and at worst 35% too low."}, "notes": ["The indices and the reflectance, at normal incidence, hold well below the gap and above the vibrations, and the polarisability is by Clausius and Mossotti's relation. A single permittivity is a mean over directions, and the single index and the reflectance follow from the mean electronic permittivity. The principal indices are listed lowest first, and the birefringence is their spread.", "Tensors have x along a and y in the plane of a and b, and a Born tensor is that of the atom at its site's listed position, with a row for each direction of the field. An element's sites are numbered in the structure's order.", "The remaining notes are on the crystal's structure and ground state.", "The gap in r²SCAN is typically 20 to 30% too narrow, by our tests."], "caution": "Some of these results are doubtful; see the notes after them.", "values": {"electronic_permittivity": 5.14, "refractive_index": 2.27, "principal_refractive_indices": [2.25, 2.259, 2.295], "birefringence": 0.045, "reflectance_below_the_gap": 0.151, "electronic_polarisability_Å3_per_formula_unit": 11.0, "electronic_permittivity_tensor": [[5.11, 0, 0.08], [0, 5.1, 0], [0.08, 0, 5.22]], "born_charges_e": [{"site": "Ga1", "mean": 2.68, "tensor": [[2.9, 0, 0], [0, 2.56, 0], [0.03, 0, 2.58]]}, {"site": "Ga2", "mean": 2.63, "tensor": [[2.6, 0, 0.05], [0, 2.55, 0], [-0.04, 0, 2.75]]}, {"site": "Ga3", "mean": 2.58, "tensor": [[2.53, 0, 0.16], [0, 2.57, 0], [0.21, 0, 2.64]]}, {"site": "B", "mean": 2.45, "tensor": [[2.58, 0, -0.05], [0, 2.52, 0], [0.02, 0, 2.25]]}, {"site": "N1", "mean": -2.63, "tensor": [[-2.71, 0, -0.06], [0, -2.59, 0], [-0.02, 0, -2.59]]}, {"site": "N2", "mean": -2.5, "tensor": [[-2.2, 0, -0.12], [0, -2.9, 0], [-0.1, 0, -2.41]]}, {"site": "N3", "mean": -2.61, "tensor": [[-2.94, 0, -0.28], [0, -2.34, 0], [-0.46, 0, -2.55]]}, {"site": "N4", "mean": -2.6, "tensor": [[-2.75, 0, 0.3], [0, -2.37, 0], [0.37, 0, -2.66]]}]}, "structure": {"cell": {"a": 11.122, "b": 3.045, "c": 5.264, "beta": 117}, "sites": [["Ga", "2a", 0, 0, 0], ["Ga", "2a", 0.2404, 0, 0.5795], ["Ga", "2a", 0.4822, 0, 0.4809], ["B", "2a", 0.7351, 0, 0.0501], ["N", "2a", 0.0517, 0, 0.3894], ["N", "2a", 0.2871, 0, 0.256], ["N", "2a", 0.5748, 0, 0.8993], ["N", "2a", 0.8011, 0, 0.8373]], "relaxed_in": "r²SCAN", "starting_structure": "an ordered model of a disordered alloy, made by putting other elements into a structure from the Materials Project or the Crystallography Open Database and relaxing it with the learned potential PET-OMat"}, "ground_state": {"method": "r²SCAN", "program": "dft", "energy_above_hull_meV_per_atom": 271, "magnetic_order": "none"}, "notes_on_the_results": {"notes": ["The structure's stability wasn't tested in HSE06. In r²SCAN a vibration at Γ is imaginary, at 175i cm⁻¹.", "The remaining notes are on the crystal's structure and ground state.", "Another structure of this formula, one from the Materials Project in space group P-43m, lies 45 meV per atom below the crystal."]}, "run_times": {"this_property": ["HSE06 single point (8 atoms, 60 k-points): 8 s on 16 vCPUs (AMD EPYC).", "HSE06 DFPT permittivity and Born charges with their ground state (8 atoms, 60 k-points): 33 min on 16 vCPUs (AMD EPYC).", "HSE06 DFPT permittivity and Born charges with their ground state (8 atoms, 243 k-points, 400-point k-mesh for the field's response in a reduced basis, 4×4×4 k-mesh for the exact exchange in that response): 20 min on 32 vCPUs (Intel Xeon).", "Together these used 20 vCPU-hours."]}}